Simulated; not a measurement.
{"material": "amorphous SiO₂/largely crystalline HfO₂ with an oxide layer of 75% La and 25% Mg", "family": "dipole layers between amorphous silica and largely crystalline hafnia", "design": {"dopant": "La", "codopant": "Mg", "share": 25}, "added_cations_1e14_per_cm2": {"La": 5.44, "Mg": 1.81}, "method": "Learned potentials made this structure. NEP89 quenched the two films, and PET-MAD relaxed them, and then, with every mass set to 25 u, melted the middle of the stack at 5000 K, held it at 3200 K for 4.5 ps, cooled it to 1400 K in 9 ps and then to 100 K, and relaxed it. r²SCAN at 500 eV (PAW, Γ point, dipole correction) then relaxed it for up to 12 steps, towards 0.12 eV/Å. Atoms tagged 0 stayed where the potentials put them, and those tagged 2 moved as one body. The undoped stacks' and crystalline oxides' values were calculated beforehand in the DFT code, with the same PAW files. A threshold shift is the vacuum step of a blank, which is the same stack with a layer of HfO₂, less this stack's.", "check_against_measurements": "This method missed its check: for six elements, differences between mean shifts were 0.32 V off, where 0.25 was allowed and predicting no change gives 0.44. That supports a large change's direction, and not its size. The other quantities are unchecked.", "limits": "There is no silicon channel, gate metal or fixed charge, and the layer was put at the interface by hand. The potentials have no explicit long-range electrostatics. PET-MAD's energies favour large dipoles more than r²SCAN's do, so it probably exaggerates differences between layers. The slab's free faces can set its gap. The melt's height is fixed by an assumed volume for each oxide, which the added thickness mostly repeats.", "note": "This is one small glass. Its step scatters from glass to glass by 0.6 to 1.2 V, depending on the layer, so only the mean of many is a prediction. A state's shares are as the DFT code divides it among the atoms, and another division would give other shares.", "zero_of_the_shifts": "The blank only adds HfO₂ to HfO₂, which should shift nothing, yet its vacuum step lies 0.26 ± 0.05 V from that of the stack with no layer, for an unknown cause. So the zero of these shifts is unsure by about that much, and those from the blank were mostly more negative than the measured ones.", "threshold_shift_of_all_cells_V": {"mean": -0.544, "standard_error": 0.069, "cells": 126, "mean_from_the_stack_with_no_layer": -0.279}, "r2SCAN": {"vacuum_step_hafnia_less_silica_eV": -0.853, "slab_gap_eV": 4.22, "highest_filled_state_shares": {"Si": 0.0, "O": 0.95, "Hf": 0.05, "La": 0.0, "Mg": 0.0}, "lowest_empty_state_shares": {"Si": 0.0, "O": 0.39, "Hf": 0.6, "La": 0.02, "Mg": 0.0}, "threshold_shift_V": -0.979, "largest_force_left_eV_per_angstrom": 0.114, "dopants": {"La": {"effective_coordination_number": 6.1, "oxygen_bond_angstrom": 2.468, "share_of_its_oxygens_on_Si": 0.61, "share_of_its_oxygens_on_Hf": 0.5}, "Mg": {"effective_coordination_number": 4.43, "oxygen_bond_angstrom": 1.998, "share_of_its_oxygens_on_Si": 0.44, "share_of_its_oxygens_on_Hf": 0.78}}, "Si_O_Si_bridges": 39, "oxygens_on_one_Si": 18, "O_O_bonds": 0}, "structure_from_the_learned_potentials": {"cell_angstrom": [10.5, 10.5, 29.0], "elements": "Si O O O O Si O Si O O O O O O O O Si O O O O Si Si O Si Si Si Si O O O O O O O O O Si O O O Si Si O O O Si O Si Si Si Si O O Si O O O O O O O Si Si O O Si Si O Si O O Hf O O O Hf O O Hf O Hf Hf Hf O O O Hf Hf Hf O O O O O O O O O O O Hf O Hf Hf O O O Hf Hf O Hf O Hf O O O O O Hf Hf O O O O O Hf O O O O Hf Hf O Hf O O O O O O O Hf Hf O La Mg O Mg La O La O La La La O O O O O O O", "tags": "1111100110011010000000000111011101111111110010011001101101101011000000012121111111212112121212121221222211211111112122222122211122122111222212221111111111111111111", "positions_angstrom": [[2.583, 5.644, 10.702], [2.461, 3.286, 16.395], [7.33, 7.972, 12.964], [2.088, 4.43, 11.711], [3.977, 0.179, 10.053], [8.188, 0.898, 6.65], [1.486, 5.811, 5.001], [3.77, 0.486, 11.616], [5.726, 6.106, 11.571], [5.612, 6.841, 6.998], [10.018, 4.666, 8.26], [0.703, 1.498, 15.993], [10.374, 1.235, 11.967], [2.063, 1.444, 7.621], [8.518, 8.94, 10.393], [3.98, 1.221, 5.672], [5.26, 0.381, 6.243], [0.76, 6.857, 7.316], [5.217, 0.581, 7.844], [10.128, 4.132, 5.754], [8.543, 2.496, 6.977], [6.962, 6.324, 7.796], [1.515, 7.2, 5.91], [6.756, 0.891, 5.838], [4.861, 9.972, 8.952], [2.57, 4.034, 13.197], [1.001, 1.21, 10.847], [4.768, 0.9, 16.69], [9.312, 0.175, 5.676], [5.012, 1.376, 12.177], [6.453, 5.485, 9.084], [3.982, 6.592, 15.861], [3.102, 7.544, 6.124], [2.811, 6.942, 11.61], [6.33, 5.927, 14.638], [3.656, 9.65, 12.466], [6.221, 9.425, 9.607], [2.451, 6.527, 15.331], [3.898, 5.266, 9.839], [0.42, 1.919, 9.473], [5.601, 3.589, 10.784], [9.632, 0.606, 13.26], [1.259, 4.335, 5.714], [4.125, 8.691, 8.259], [1.403, 5.823, 9.623], [7.865, 5.227, 6.931], [2.407, 1.551, 5.991], [8.414, 10.195, 12.639], [1.154, 2.939, 15.478], [0.943, 5.465, 8.137], [9.067, 4.085, 7.009], [7.702, 9.144, 9.009], [4.467, 1.862, 17.991], [0.387, 9.993, 7.54], [8.488, 8.633, 12.025], [1.635, 2.919, 13.891], [1.448, 0.438, 5.295], [2.42, 1.448, 11.598], [4.168, 3.682, 13.116], [7.754, 7.709, 8.229], [1.244, 10.293, 9.977], [8.077, 10.421, 7.995], [5.457, 5.168, 10.324], [5.389, 2.98, 12.257], [0.643, 8.482, 5.358], [5.111, 9.277, 5.919], [0.287, 9.986, 5.917], [4.492, 8.036, 6.802], [2.027, 2.975, 5.257], [0.948, 0.635, 8.541], [1.867, 4.512, 7.218], [6.694, 2.959, 13.154], [8.53, 9.786, 22.46], [1.512, 6.198, 16.614], [4.649, 9.779, 23.946], [9.356, 2.737, 20.021], [10.19, 0.802, 19.805], [1.218, 4.221, 18.839], [9.169, 0.543, 17.943], [2.483, 6.16, 18.609], [8.752, 8.007, 18.365], [7.368, 7.625, 15.103], [0.695, 1.025, 23.557], [2.42, 9.703, 18.517], [7.415, 1.037, 22.177], [1.437, 1.243, 18.782], [7.126, 3.24, 15.875], [5.947, 1.032, 23.571], [7.399, 6.349, 18.552], [3.287, 6.27, 22.466], [6.365, 0.47, 16.734], [1.84, 9.772, 23.985], [6.3, 4.76, 17.947], [4.649, 6.274, 23.948], [8.788, 6.284, 20.349], [1.842, 6.27, 23.985], [2.154, 7.812, 14.438], [7.094, 6.286, 23.999], [1.844, 2.771, 23.984], [6.526, 7.824, 17.25], [4.699, 4.53, 21.983], [0.697, 8.023, 23.562], [4.695, 1.027, 21.985], [0.696, 4.523, 23.561], [2.578, 2.858, 18.41], [8.373, 9.438, 15.851], [4.652, 2.782, 23.94], [3.786, 4.627, 18.188], [5.035, 1.168, 19.978], [9.968, 8.081, 19.94], [8.99, 4.913, 18.186], [7.575, 9.64, 17.877], [0.934, 9.26, 17.157], [10.094, 4.705, 19.87], [9.942, 1.037, 21.973], [3.53, 2.799, 20.268], [9.947, 8.031, 21.978], [4.7, 8.022, 21.988], [9.9, 9.786, 23.931], [5.946, 4.532, 23.573], [8.532, 6.286, 22.466], [3.406, 5.968, 20.348], [7.417, 8.034, 22.18], [7.095, 2.784, 23.993], [7.092, 9.784, 23.99], [8.844, 9.836, 20.332], [5.044, 4.659, 19.864], [6.466, 0.049, 19.242], [2.168, 1.022, 22.169], [9.901, 6.281, 23.939], [3.588, 10.217, 20.099], [8.53, 2.787, 22.462], [3.285, 9.773, 22.468], [0.716, 6.554, 19.527], [10.261, 10.311, 16.105], [0.864, 9.527, 19.891], [9.944, 4.534, 21.977], [2.173, 8.021, 22.176], [7.417, 4.539, 22.182], [2.169, 4.522, 22.171], [4.677, 1.709, 15.32], [9.903, 2.782, 23.933], [5.948, 8.03, 23.575], [3.285, 2.774, 22.463], [0.143, 10.115, 14.06], [4.795, 7.422, 13.122], [4.626, 8.293, 16.606], [10.407, 3.96, 15.597], [10.182, 5.56, 16.66], [1.409, 8.613, 12.453], [3.269, 7.921, 18.216], [6.626, 0.7, 14.31], [9.834, 7.839, 12.308], [8.323, 4.253, 14.304], [7.628, 2.766, 18.027], [4.969, 4.316, 15.881], [8.812, 6.351, 15.584], [8.911, 1.625, 14.247], [6.191, 2.905, 19.943], [5.651, 8.832, 14.877], [3.817, 10.124, 16.955], [2.579, 5.277, 14.244], [6.171, 6.269, 20.02]]}, "structure_after_r2SCAN": {"cell_angstrom": [10.5, 10.5, 29.0], "elements": "Si O O O O Si O Si O O O O O O O O Si O O O O Si Si O Si Si Si Si O O O O O O O O O Si O O O Si Si O O O Si O Si Si Si Si O O Si O O O O O O O Si Si O O Si Si O Si O O Hf O O O Hf O O Hf O Hf Hf Hf O O O Hf Hf Hf O O O O O O O O O O O Hf O Hf Hf O O O Hf Hf O Hf O Hf O O O O O Hf Hf O O O O O Hf O O O O Hf Hf O Hf O O O O O O O Hf Hf O La Mg O Mg La O La O La La La O O O O O O O", "tags": "1111100110011010000000000111011101111111110010011001101101101011000000012121111111212112121212121221222211211111112122222122211122122111222212221111111111111111111", "positions_angstrom": [[2.644, 5.796, 10.666], [2.616, 3.552, 16.382], [7.365, 8.289, 12.934], [2.214, 4.606, 11.722], [4.002, 0.208, 10.05], [8.188, 0.898, 6.65], [1.486, 5.811, 5.001], [3.813, 0.662, 11.582], [5.763, 6.262, 11.552], [5.612, 6.841, 6.998], [10.018, 4.666, 8.26], [0.833, 1.766, 15.976], [10.476, 1.59, 11.95], [2.063, 1.444, 7.621], [8.554, 9.035, 10.36], [3.98, 1.221, 5.672], [5.26, 0.381, 6.243], [0.76, 6.857, 7.316], [5.217, 0.581, 7.844], [10.128, 4.132, 5.754], [8.543, 2.496, 6.977], [6.962, 6.324, 7.796], [1.515, 7.2, 5.91], [6.756, 0.891, 5.838], [4.861, 9.972, 8.952], [2.723, 4.251, 13.205], [1.042, 1.402, 10.791], [4.974, 1.204, 16.636], [9.312, 0.175, 5.676], [5.068, 1.545, 12.131], [6.51, 5.513, 9.097], [4.152, 6.86, 15.812], [3.102, 7.544, 6.124], [2.856, 7.133, 11.522], [6.495, 6.166, 14.588], [3.678, 9.868, 12.491], [6.22, 9.409, 9.596], [2.614, 6.768, 15.309], [3.952, 5.432, 9.788], [0.402, 1.975, 9.383], [5.625, 3.73, 10.773], [9.771, 0.859, 13.212], [1.259, 4.335, 5.714], [4.125, 8.691, 8.259], [1.424, 5.84, 9.61], [7.865, 5.227, 6.931], [2.407, 1.551, 5.991], [8.605, 10.426, 12.53], [1.317, 3.19, 15.459], [0.943, 5.465, 8.137], [9.067, 4.085, 7.009], [7.704, 9.149, 8.995], [4.737, 2.205, 17.921], [0.387, 9.993, 7.54], [8.57, 8.837, 11.994], [1.821, 3.111, 13.888], [1.448, 0.438, 5.295], [2.496, 1.656, 11.462], [4.314, 3.897, 13.133], [7.754, 7.709, 8.229], [1.233, 10.395, 10.028], [8.077, 10.421, 7.995], [5.488, 5.3, 10.326], [5.477, 3.138, 12.252], [0.643, 8.482, 5.358], [5.111, 9.277, 5.919], [0.287, 9.986, 5.917], [4.492, 8.036, 6.802], [2.027, 2.975, 5.257], [0.948, 0.635, 8.541], [1.867, 4.512, 7.218], [6.815, 3.123, 13.103], [8.872, 10.138, 22.421], [1.696, 6.463, 16.606], [4.991, 10.131, 23.907], [9.61, 3.062, 19.991], [10.435, 1.125, 19.75], [1.492, 4.531, 18.874], [9.388, 0.82, 17.88], [2.721, 6.47, 18.59], [8.966, 8.34, 18.333], [7.501, 7.868, 15.08], [1.037, 1.376, 23.518], [2.647, 10.022, 18.489], [7.757, 1.389, 22.138], [1.678, 1.571, 18.736], [7.309, 3.526, 15.863], [6.289, 1.384, 23.531], [7.654, 6.655, 18.5], [3.629, 6.622, 22.427], [6.548, 0.719, 16.651], [2.182, 10.124, 23.945], [6.532, 5.078, 17.914], [4.992, 6.625, 23.909], [9.064, 6.626, 20.311], [2.184, 6.621, 23.946], [2.294, 8.039, 14.408], [7.437, 6.637, 23.959], [2.187, 3.122, 23.945], [6.722, 8.106, 17.198], [5.042, 4.881, 21.944], [1.04, 8.374, 23.522], [5.038, 1.379, 21.946], [1.039, 4.874, 23.521], [2.828, 3.174, 18.387], [8.546, 9.691, 15.783], [4.994, 3.133, 23.9], [4.019, 4.939, 18.132], [5.3, 1.51, 19.932], [10.218, 8.412, 19.894], [9.238, 5.22, 18.148], [7.771, 9.935, 17.796], [1.137, 9.555, 17.143], [10.346, 5.037, 19.828], [10.284, 1.388, 21.934], [3.821, 3.137, 20.228], [10.289, 8.382, 21.938], [5.042, 8.373, 21.949], [10.242, 10.137, 23.892], [6.288, 4.884, 23.533], [8.875, 6.637, 22.427], [3.7, 6.308, 20.296], [7.76, 8.385, 22.141], [7.437, 3.135, 23.953], [7.434, 10.135, 23.95], [9.122, 10.168, 20.311], [5.316, 4.993, 19.803], [6.759, 0.454, 19.164], [2.511, 1.374, 22.13], [10.243, 6.632, 23.9], [3.862, 10.563, 20.037], [8.873, 3.138, 22.422], [3.628, 10.125, 22.428], [0.966, 6.884, 19.489], [10.448, 10.556, 16.063], [1.119, 9.86, 19.863], [10.286, 4.886, 21.938], [2.515, 8.372, 22.137], [7.759, 4.891, 22.143], [2.511, 4.873, 22.132], [4.876, 1.99, 15.253], [10.245, 3.134, 23.894], [6.29, 8.381, 23.536], [3.627, 3.125, 22.423], [0.304, 10.382, 13.992], [4.884, 7.65, 13.103], [4.784, 8.58, 16.573], [10.579, 4.235, 15.514], [10.366, 5.836, 16.577], [1.475, 8.774, 12.437], [3.484, 8.239, 18.18], [6.765, 0.868, 14.23], [9.882, 8.006, 12.318], [8.448, 4.482, 14.256], [7.864, 3.049, 18.011], [5.154, 4.564, 15.864], [8.967, 6.614, 15.534], [9.017, 1.838, 14.214], [6.461, 3.24, 19.904], [5.775, 9.068, 14.852], [4.002, 10.453, 16.919], [2.715, 5.514, 14.223], [6.462, 6.588, 19.988]]}, "run_times": ["melt and quench of 2 cells with the learned potential PET-MAD, 64 runs (163 atoms): 2,056 to 5,463 s each on 4 vCPUs (AMD EPYC, Intel Xeon).", "r²SCAN relaxation, 126 runs (163 atoms): 130 to 1,142 s each on 16 vCPUs (AMD EPYC, Intel Xeon).", "HSE06 single point, 4 runs (163 atoms): 418 to 1,018 s each on 16 vCPUs (AMD EPYC, Intel Xeon)."]}